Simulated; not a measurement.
{"formula": "BaSrZn2O2Se2", "space_group": "P3m1", "property": "point defect", "of": {"defect": "interstitial H"}, "method": {"name": "r²SCAN supercell at one k-point, searched from several starting structures in PBEsol, relaxed in VASP, given its energies by single points in our DFT code, corrected for its size, and set against HSE06's band edges", "program": "VASP 6.6.1 for the supercells' structures, with our DFT code for their energies, our DFT code for the band edges and the permittivity, and pydefect 0.10.1 for the correction", "known_error": "Hydrogen's levels were 0.07 eV from measured ones on average in eight semiconductors, though in wide gaps it came out deep where a shallow state is also seen; formation energies were 0.5 eV off for Schottky and Frenkel pairs, nearly all in halides, and a like calculation of neutral oxygen vacancies was 0.8 eV off. All those tests but the oxygen vacancies' had VASP's energies for the supercells, and not our DFT code's. The cells weren't relaxed again in our DFT code, which would usually change the energies only slightly."}, "notes": ["Charges from +1 to −1 were calculated, in a supercell of 56 atoms whose images lie 10.8 Å apart. There, at one mean-value k-point, away from Γ, VASP relaxed 13 defect structures with PBEsol, and then, with r²SCAN, the best at each charge that the defect held. A relaxation stops, often at its first step in the second functional, once it is predicted to gain under 4 meV more in the first or 8 meV in the second, and that gain is counted. One that runs out of steps may have up to 50 meV left. The size correction (after Kumagai and Oba) uses a static permittivity of 9.0 to 11.9 by axis.", "Only its likeliest places were calculated, so a lower one may have been missed. Only the nearest neighbours are listed, so longer bonds may be left out. HSE06 often makes so wide a gap too narrow, by a few tenths of an eV or, in the widest, by over 2 eV, so levels may lie further from one edge or both than is given, and one just inside the true gap may be missed. The edges' error also passes into the formation energies of charged states, and of those with a shallow or localised carrier.", "The remaining notes are on the crystal's structure and ground state.", "The gap in r²SCAN is typically 20 to 30% too narrow, by our tests."], "caution": "Some of these results are doubtful; see the notes after them.", "values": {"host_band_gap_eV": 3.14, "stable_charges": [1, -1], "transition_levels": [{"charges": "+1/-1", "above_valence_band_eV": 2.51, "below_conduction_band_eV": 0.63}], "formation_energy_with_fermi_level_at_valence_band_top_eV": {"+1": -0.84, "-1": 4.17}, "formation_energy_with_fermi_level_in_mid_gap_eV": 0.73, "growth_for_these_energies": {"favours_the_defect": "most", "chemical_potentials_from_elements_at_0_K_eV": {"H": -0.71}, "in_equilibrium_with": ["H₂ gas at 1000 K and 1 bar"]}}, "structure": {"cell": {"a": 4.091, "c": 12.048}, "sites": [["Ba", "1a", 0, 0, 0], ["Sr", "1b", "1/3", "2/3", 0.4996], ["Zn", "1c", "2/3", "1/3", 0.2891], ["Zn", "1c", "2/3", "1/3", 0.7716], ["O", "1c", "2/3", "1/3", 0.4456], ["O", "1c", "2/3", "1/3", 0.9285], ["Se", "1a", 0, 0, 0.6974], ["Se", "1b", "1/3", "2/3", 0.2145]], "relaxed_in": "r²SCAN", "starting_structure": "a calculated one from the Open Quantum Materials Database"}, "ground_state": {"method": "r²SCAN", "program": "our DFT code", "energy_above_hull_meV_per_atom": 24, "magnetic_order": "none"}, "notes_on_the_results": {"notes": ["Aligned by the mean electrostatic potential, HSE06's valence-band top lies 0.39 eV below r²SCAN's, and its conduction-band bottom 0.18 eV above r²SCAN's, whose gap is 2.57 eV with the supercell's settings. Unless it is said below, a deep level stays put while those edges move, so its depth changes by that edge's shift.", "The formation energies and levels are from single points in our DFT code with r²SCAN, at the same k-point, on the structures that VASP relaxed: the perfect cell's and the defect's at charges of +1, 0 and −1, and also as the trapped electron distorts it. The elements' energies are our DFT code's too, as the chemical potentials are. The structures, the spins and the orbitals that decide which states count are VASP's. So are r²SCAN's own gap and band edges above.", "The level (+1/−1) takes more than one electron at once (negative U), and there the charge 0 lies 0.56 eV higher with its electron self-trapped (and its self-interaction taken out).", "At a charge of +1, it has 1 O at 0.97 Å. At a charge of −1, it has 1 Zn at 1.63 Å.", "These further numbers aren't settled. The distortion that traps the electron costs 0.98 eV, so that its light would peak at 2.09 eV.", "With the Fermi level at the valence-band top, the formation energy is 2.23 eV at a charge of 0. By these runs that charge is never stable.", "H₂ is taken as no richer than at 1000 K and 1 bar, and all else is at 0 K. Steam and hydrogen's other gaseous compounds are counted only as solids at 0 K, so in a crystal that hydrogen reduces easily the true formation energy is higher. With the Fermi level less than 0.84 eV above the valence-band top its energy is below zero, so it would form until it had pushed the Fermi level back."]}, "run_times": {"this_property": ["Our DFT code, r²SCAN single point (8 atoms, 72 k-points): 9 s on 4 vCPUs (AMD EPYC).", "Our DFT code, HSE06 single point (8 atoms, 72 k-points): 26 s on 16 vCPUs (AMD EPYC).", "Our DFT code, r²SCAN single point with band energies (8 atoms, 144 k-points, bands at 4 k-points): 9 s on 4 vCPUs (AMD EPYC).", "Our DFT code, r²SCAN DFPT Γ-point phonons, permittivity and Born charges with their ground state (8 atoms, 144 k-points, further k-points of its own for the field's response): 45 s on 16 vCPUs (AMD EPYC).", "pydefect, finite-size charge corrections, 18 runs: 2 to 4 s each on 4 vCPUs (AMD EPYC), summing to 54 s.", "Our DFT code, r²SCAN single point, 5 runs (1 k-point): from 35 s (57 atoms, charged cell) to 71 s (57 atoms, spin-polarised) on 4 vCPUs (Intel Xeon), summing to 3.7 min.", "Our DFT code, r²SCAN single point with band energies (8 atoms, 144 k-points, bands at 17 k-points): 16 s on 4 vCPUs (Intel Xeon).", "Its runs, timed or not, include those on the perfect crystal, and any on an element, but not those behind its hull of competing phases."]}}